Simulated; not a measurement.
{"formula": "La4IrSn", "space_group": "P2_1/m", "property": "electric field gradients and quadrupole couplings", "method": {"name": "r²SCAN", "program": "dft", "known_error": "These runs use the DFT code's usual PAW data, as the ground state did."}, "notes": ["The gradients are for atoms at rest. Vzz is the tensor's principal value of largest size. A coupling is the size of eQVzz/h, for the isotope's tabulated quadrupole moment Q (Stone, IAEA, INDC(NDS)-0833, 2021). A site's number counts its element's sites in the structure's order.", "Spin–orbit coupling is left out, which can move the gradients at and beside Ir and Sn. In our tests it moved some heavy elements' by next to nothing, and Bi's in Bi₂Se₃ by over half.", "At La1, La2, La3 and Sn, a coarser mesh of k-points may change the gradient by up to a quarter, or by 0.04 × 10²¹ V/m² where it is small.", "The gradients are those of the magnetic state, whose order, uneven filling of the orbitals or slight distortion can give a site a gradient or an asymmetry that the structure's symmetry forbids. Where it makes a site's atoms differ, the largest is given. An NQR line leaves out the hyperfine field of that order, which would split it."], "caution": "Some of these results are doubtful; see the notes after them.", "values": {"sites": {"La1": {"Vzz_1e21_V_per_m2": -10.7, "asymmetry": 0.82, "isotope": "139La", "quadrupole_coupling_size_MHz": 53.4, "highest_NQR_line_MHz": 10.6}, "La2": {"Vzz_1e21_V_per_m2": 5.03, "asymmetry": 0.91, "isotope": "139La", "quadrupole_coupling_size_MHz": 25.0, "highest_NQR_line_MHz": 4.89}, "La3": {"Vzz_1e21_V_per_m2": -12.6, "asymmetry": 0.77, "isotope": "139La", "quadrupole_coupling_size_MHz": 62.7, "highest_NQR_line_MHz": 12.6}, "Ir": {"Vzz_1e21_V_per_m2": 19.0, "asymmetry": 0.96, "Vzz_axis": "at 42° to its shortest bond (to La)", "isotope": "191Ir", "quadrupole_coupling_size_MHz": 375, "highest_NQR_line_MHz": 214}, "Sn": {"Vzz_1e21_V_per_m2": -7.54, "asymmetry": 0.72}}}, "structure": {"cell": {"a": 6.484, "b": 7.209, "c": 8.413, "beta": 95.16}, "sites": [["La", "2e", 0.102, 0.25, 0.0671], ["La", "2e", 0.8426, 0.25, 0.6267], ["La", "4f", 0.3978, 0.5052, 0.7801], ["Ir", "2e", 0.6811, 0.25, 0.9392], ["Sn", "2e", 0.2868, 0.25, 0.4446]], "relaxed_in": "r²SCAN", "starting_structure": "a calculated one from the Alexandria database"}, "ground_state": {"method": "r²SCAN", "program": "dft", "energy_above_hull_meV_per_atom": 66, "magnetic_order": "antiferromagnetic"}, "notes_on_the_results": {"notes": ["By Löwdin's projections in the DFT code, Ir's d orbitals hold 8.01 electrons, and dxy + dx²−y² − (dxz + dyz)/2 − dz² is +0.04, with z along the axis of Vzz. These counts move charge from anions to cations, so they compare only between sites with like neighbours, and to about 0.03 electron. A positive imbalance makes Vzz more positive, but uneven p orbitals, which aren't counted, often outweigh it.", "The gradient at Ir is less sure than the known error says.", "Where the asymmetry is near 1, Vzz's sign and axis say little.", "The remaining notes are on the crystal's structure and ground state.", "DFT often gives a metal weak moments that the real one lacks, so this one's may not be real."]}, "run_times": {"this_property": ["r²SCAN single point with electric field gradients (12 atoms, 480 k-points, spin-polarised): 5.7 min on 16 vCPUs (Intel Xeon).", "r²SCAN single point with electric field gradients on a coarser k-mesh as a check (12 atoms, 252 k-points, spin-polarised): 4.2 min on 16 vCPUs (Intel Xeon).", "r²SCAN single point, 2 runs (12 atoms, 252 k-points, spin-polarised): 1.9 to 11 min each on 16 vCPUs.", "Together these used 6.1 vCPU-hours."]}}